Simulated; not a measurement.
{"formula": "Mn3Co8Si5", "space_group": "Pm-3m", "property": "magnetocrystalline anisotropy and orbital moments", "method": {"name": "r²SCAN with spin–orbit coupling, by second variation with a local stand-in for r²SCAN's exchange–correlation kernel in the spins' response", "program": "dft", "known_error": "We haven't tested its orbital moments against measurements."}, "notes": ["Orbital moments are means over a site's atoms, within atomic spheres, in second variation, and positive where parallel to the atom's spin.", "The finest k-mesh has 256 points, with 102 empty bands and a smearing of 0.1 eV.", "An element's sites are numbered as they come in the structure.", "The remaining notes are on the crystal's structure and ground state.", "r²SCAN puts the magnetic metals Cr, Fe and Co too low in energy beside many of their compounds, so one that has been made can seem unstable, most of all where that element is among its competing phases.", "r²SCAN can give a metal moments that are too large, or that the real one lacks, and can choose the wrong order."], "values": {"anisotropy_constant_MJ_per_m3": null, "spin_magnetisation_T": 1.15, "orbital_moments_μB": {"spins along a": {"Mn": 0.011, "Co": 0.019}}}, "structure": {"cell": {"a": 5.571}, "sites": [["Mn", "3c", 0, 0.5, 0.5], ["Co", "8g", 0.2446, 0.2446, 0.2446], ["Si", "1a", 0, 0, 0], ["Si", "1b", 0.5, 0.5, 0.5], ["Si", "3d", 0.5, 0, 0]], "relaxed_in": "r²SCAN", "starting_structure": "a calculated one, made by putting other elements into a structure from the Materials Project or the Crystallography Open Database and relaxing it with the learned potential PET-OMat"}, "ground_state": {"method": "r²SCAN", "program": "dft", "energy_above_hull_meV_per_atom": 5, "magnetic_order": "ferromagnetic"}, "notes_on_the_results": {"notes": ["Spin–orbit coupling is added to the collinear state by second variation. In r²SCAN the spin moments within atomic spheres are Mn 3.20, Co 1.05, Si1 −0.07, Si2 −0.07, Si3 −0.05 μB.", "The crystal and its order are cubic, so to second order in the coupling no direction is favoured. The fourth-order constant that is left isn't calculated. In a metal it is usually some hundredths of a MJ/m³, but can be much more where an atom has a large orbital moment."]}, "run_times": {"this_property": ["r²SCAN single point with force-theorem magnetic anisotropy (16 atoms, 256 k-points, spin-polarised): 44 s on 4 vCPUs (AMD EPYC)."]}}